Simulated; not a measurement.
{"formula": "Ca2La2CuTi3O12", "space_group": "P4/mmm", "property": "effective masses", "method": {"name": "r²SCAN without spin–orbit coupling or phonons, as the bare bands' conductivity masses, averaged over each edge's carriers at 300 K", "program": "The DFT code and BoltzTraP2 26.3.1", "known_error": "We have no test on magnets, whose masses depend strongly on the functional."}, "notes": ["A carrier's mass is the harmonic mean over directions.", "The distance to the next band is the least at one k-point, among the states within 0.1 eV of the edge.", "The moments are held in their order, which a real crystal may have lost at 300 K. Another order, even of nearly the same energy, can halve or double a heavy mass.", "Values are capped at 50 mₑ. A heavier mass is only rough, and the interpolation's noise can make it far too light.", "The remaining notes are on the crystal's structure and ground state.", "r²SCAN can choose the wrong magnetic order, or give one to a crystal that really has none."], "caution": "Some of these results are doubtful; see the notes after them.", "values": {"electron_mass_mₑ": 0.65, "electron_masses_by_direction_mₑ": {"in the ab plane": 0.43, "along c": "over 50"}, "electron_density_of_states_mass_mₑ": 1.1, "effective_density_of_conduction_states_at_300_K_per_cm3": 2.7e+19, "distance_to_the_next_conduction_band_of_its_spin_eV": 0.3, "hole_mass_mₑ": 0.62, "hole_masses_by_direction_mₑ": {"in the ab plane": 0.42, "along c": "over 50"}, "hole_density_of_states_mass_mₑ": 1.8, "effective_density_of_valence_states_at_300_K_per_cm3": 5.8e+19, "distance_to_the_next_valence_band_of_its_spin_eV": 0.75}, "structure": {"cell": {"a": 3.82, "c": 16.888}, "sites": [["Ca", "2g", 0, 0, 0.091], ["La", "2g", 0, 0, 0.3716], ["Cu", "1c", 0.5, 0.5, 0], ["Ti", "1d", 0.5, 0.5, 0.5], ["Ti", "2h", 0.5, 0.5, 0.2474], ["O", "2e", 0, 0.5, 0.5], ["O", "2f", 0, 0.5, 0], ["O", "2h", 0.5, 0.5, 0.1434], ["O", "2h", 0.5, 0.5, 0.3854], ["O", "4i", 0, 0.5, 0.2725]], "relaxed_in": "r²SCAN", "starting_structure": "a calculated one from the Open Quantum Materials Database"}, "ground_state": {"method": "r²SCAN", "program": "dft", "energy_above_hull_meV_per_atom": 62, "magnetic_order": "antiferromagnetic"}, "notes_on_the_results": {"notes": ["Electrons: 0.43 mₑ in the ab plane and over 31000 along c, with a harmonic mean of 0.65. Their density-of-states mass, with all bands and valleys, is 1.05 mₑ. At the edge's own wavevector, the next band of its spin lies 0.33 eV higher. Among the states within 0.1 eV of the edge, that vertical distance falls to about 0.30 eV.", "Holes: 0.42 mₑ in the ab plane and 7400 along c, with a harmonic mean of 0.62. Their density-of-states mass, with all bands and valleys, is 1.76 mₑ. At the edge's own wavevector, the next band of its spin lies 0.85 eV lower. Among the states within 0.1 eV of the edge, that vertical distance falls to about 0.75 eV.", "The gap of these bands, 0.51 eV, is well under HSE06's, 1.93, but HSE06 can overstate the gaps of such compounds, so either may be the nearer.", "The magnetic cell is twice as large as the crystal's primitive cell. That folds the bands, so the next band can be the same one, brought from another wavevector.", "The remaining notes are on the crystal's structure and ground state.", "Without a U, the gap in r²SCAN of a compound with moments on an open d shell can be several times too narrow."]}, "run_times": {"this_property": ["r²SCAN single point with band energies, 7 runs (40 atoms, 196 k-points, spin-polarised): from 43 s (bands at 24 k-points) to 7.9 min (bands at 320 k-points) on 16 vCPUs, summing to 16 min.", "BoltzTraP2, band interpolation and Boltzmann transport (40 atoms, 8 bands, 398 irreducible k-points): 10 s on 4 vCPUs (AMD EPYC).", "Together these used 4.4 vCPU-hours."]}}